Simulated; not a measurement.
{"formula": "GaNb4S8", "space_group": "F-43m", "property": "relaxed structure and ground state", "method": {"name": "PBE0", "program": "dft", "in_general": "The crystal is relaxed with density functional theory in a plane-wave PAW code, using PBE0, a hybrid functional with a quarter of exact exchange, with spin. DFT starts from a learned potential's guess (PET-MAD or PET-OMat) where that lies near the starting structure, and from the starting structure too where the guess goes far. A few collinear magnetic orders are tried wherever a moment survives, and the relaxation keeps the starting symmetry unless such an order lowers it. All this is at 0 K, for perfectly ordered crystals, without zero-point energy, spin–orbit coupling, a Hubbard U or long-range dispersion forces. Here r²SCAN relaxes each crystal first and searches its magnetic orders. PBE0 then relaxes it again on a coarser k-mesh, and its energy is corrected to the usual mesh by the change that r²SCAN shows between the two. In HSE06, where we tested it, that leaves an error of about 2 meV per atom in an insulator, and up to 20 in a metal. Where both functionals give a crystal no moments and a gap of over 0.15 eV, and r²SCAN shows that the coarser mesh displaces its structure, that is corrected in the same way."}, "notes": ["PBE0 began from r²SCAN's result, and ran on a coarser k-mesh. Its energy is corrected to the usual mesh by the change that r²SCAN shows between the two, which in a metal leaves it uncertain by 5 to 20 meV per atom."], "structure": {"cell": {"a": 9.982}, "sites": [["Ga", "4a", 0, 0, 0], ["Nb", "16e", 0.3951, 0.3951, 0.3951], ["S", "16e", 0.1329, 0.1329, 0.1329], ["S", "16e", 0.6319, 0.6319, 0.6319]], "relaxed_in": "PBE0", "starting_structure": "a measured one from the Crystallography Open Database", "before_relaxation": {"space_group": "F-43m", "cell": {"a": 9.985}, "sites": [["Ga", "4a", 0, 0, 0], ["Nb", "16e", 0.3946, 0.3946, 0.3946], ["S", "16e", 0.1329, 0.1329, 0.1329], ["S", "16e", 0.6328, 0.6328, 0.6328]]}}, "values": {"volume_Å3_per_atom": 19.13, "density_g_per_cm3": 4.66, "formation_energy_eV_per_atom": -1.167, "band_gap_eV": 0.0, "magnetic_order": "none"}, "measured": ["Measured at 293 K: a = 9.985 Å (Pocha et al., Journal of the American Chemical Society, 2005; COD 4100183). The relaxed volume is 0.1% smaller. In the measured cell, the relaxed fractional coordinates put every atom within 0.02 Å of its measured place."], "notes_on_the_results": {"notes": ["Relaxed GaNb₄S₈: space group F-43m, 13 atoms in the primitive cell, 19.13 Å³ per atom, 4.66 g/cm³", "Neighbours: Ga has 4 S at 2.30 Å [GaS₄ tetrahedron]. Nb has 6 S (3 at 2.39 and 3 at 2.65 Å) and 3 Nb at 2.96 Å [NbS₆ octahedron, uneven bonds, angles 77 to 102°]. S1 has 1 Ga at 2.30 Å and 3 Nb at 2.65 Å. S2 has 3 Nb at 2.39 Å.", "Formation energy: −1.167 eV per atom, from α-Ga (space group Cmce), bcc Nb (space group Im-3m) and orthorhombic S₈ (space group Fddd).", "Magnetism: no moments. No lower state with moments came from a search in r²SCAN, or from a start with high spins in PBE0.", "r²SCAN had relaxed the crystal to 19.42 Å³ per atom.", "Band gap (PBE0): none, so it is a metal."]}, "run_times": {"this_calculation": ["r²SCAN single point, 10 runs (13 atoms): from 6 s (128 k-points, light settings) to 30 s (4×4×4 k-mesh, spin-polarised) on 4 vCPUs, summing to 2.8 min.", "r²SCAN single point, 3 runs (26 atoms, 64 k-points, spin-polarised, light settings): 10 to 16 s each on 16 vCPUs (AMD EPYC), summing to 42 s.", "r²SCAN relaxation (13 atoms, 6×6×6 k-mesh, 4 steps): 9 s on 16 vCPUs (AMD EPYC).", "PBE0 single point, 4 runs (13 atoms, 4×4×4 k-mesh): from 34 s to 1.8 min (spin-polarised) on 16 vCPUs (AMD EPYC), summing to 4.2 min.", "PBEsol+U single point (13 atoms, 2×2×2 k-mesh, spin-polarised): 5 s on 4 vCPUs (AMD EPYC).", "PBE0 relaxation (13 atoms, 4×4×4 k-mesh, 6 steps): 3.1 min on 16 vCPUs (AMD EPYC).", "Together these used 2.4 vCPU-hours."]}}